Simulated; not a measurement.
{"formula": "SrCaB12", "space_group": "Fm-3m", "property": "optical response and colour of a metal", "method": {"name": "r²SCAN", "program": "dft", "known_error": "In our tests on 21 metals, its reflectance near 633 nm missed the measured one by 4 percentage points in the median, but by 19 to 28 in copper, TiN and AuAl₂, and in an earlier test by 38 in VN."}, "notes": ["The spectrum is that of independent particles, without local fields or spin–orbit coupling. The free electrons' damping isn't calculated, but taken as 0.1 eV. The transitions between bands are smeared by 0.1 eV, and their lifetimes, which would smooth peaks and dips, are left out.", "A reflectance is a flat surface's at normal incidence, and the colour is that of its mirror reflection in daylight. They and ε are means over polarisations. The film is free-standing and has that mean ε, and the sunlight is AM1.5G. The sphere is far smaller than the wavelength, and a value for a range is a mean over photon energy."], "caution": "Some of these results are doubtful; see the notes after them.", "values": {"unscreened_plasma_energy_of_free_electrons_eV": null, "lowest_plasmon_eV": null, "interband_onset_eV": 2.38, "reflectance_percent": {"450 nm": 34, "550 nm": 31, "633 nm": 28, "650 nm": 28}, "permittivity_at_633_nm": {"ε1": 10, "ε2": 0.14}, "interband_ε2": {"0.5 eV": 0.0, "0.75 eV": 0.0, "1 eV": 0.01, "1.25 eV": 0.02, "1.5 eV": 0.03, "2 eV": 0.16, "3 eV": 6.6, "5 eV": 7.8}, "colour_CIELAB": {"L*": 62, "a*": -3, "b*": -5, "C*": 6}, "sunlight_absorbed_by_an_opaque_piece_percent": 72, "daylight_through_a_10_nm_film_percent": 69, "absorption_of_a_small_sphere_in_water_um2_per_um3": {"400 to 700 nm": 3.1, "700 to 1350 nm": 0.03}, "mean_interband_ε2_from_800_to_2500_nm": 0.01}, "structure": {"cell": {"a": 8.327}, "sites": [["Sr", "4a", 0, 0, 0], ["Ca", "4b", 0.5, 0.5, 0.5], ["B", "48g", 0.1013, 0.25, 0.25]], "relaxed_in": "r²SCAN", "starting_structure": "a calculated one from the Alexandria database"}, "ground_state": {"method": "r²SCAN", "program": "dft", "energy_above_hull_meV_per_atom": 1, "magnetic_order": "none"}, "notes_on_the_results": {"notes": ["In this method it is a semimetal, whose few free carriers depend on how the Fermi level is smeared. Their plasma energy comes out about 0.5 eV, which is too rough to count as a value, and the plasmon gets none either.", "Up to 8 eV, the mean ε₂ of the transitions between bands has local peaks of 12 at 4.0 eV and 8.1 at 7.3 eV. It first reaches 1 at 2.38 eV.", "The absorption of a small sphere of it in water has no strong, clear peak between 0.5 and 5 eV, but rises to 34 μm² per μm³ by 5 eV. The sphere's plasmon needs ε₁ near −3.5 and a small ε₂.", "The remaining notes are on the crystal's structure and ground state.", "The ground state's bands, in r²SCAN, touch or overlap only slightly, and that functional can close a real gap."]}, "run_times": {"this_property": ["r²SCAN single point with independent-particle optics (14 atoms, 432 k-points, 87 bands, k·p interpolation between the k-points): 25 s on 4 vCPUs (AMD EPYC)."]}}